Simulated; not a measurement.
{"formula": "Y4Fe4In", "space_group": "C2/m", "property": "Bader charges", "method": {"name": "r²SCAN, with Bader's analysis of the density", "program": "our DFT code", "known_error": "In our tests on over 100 crystals, our DFT code's and VASP's mean charges of an element differed by 0.01 e in the median, and by about 0.3 e at most, in perchlorates, where our DFT code's match a calculation with all the electrons."}, "notes": ["Sites are numbered by element in the order of the structure's list, and are given only where an element's atoms differ by 0.05 e or more.", "A Bader charge is not an oxidation state: in a salt it's usually smaller, and in an alloy it also counts how the atoms share the space.", "Our own script averages the atoms' charges, and gives any maximum of the density on a bond between two like atoms of a non-metal or metalloid to those atoms.", "Electrons between the atoms, as in an electride, count as an atom's unless the density has a maximum there.", "The remaining notes are on the crystal's structure and ground state.", "r²SCAN puts the magnetic metals Cr, Fe and Co too low in energy beside many of their compounds, so one that has been made can seem unstable, most of all where that element is among its competing phases.", "r²SCAN can give a metal moments that are too large, or that the real one lacks, and can choose the wrong order."], "caution": "The crystal's structure or ground state is in some doubt; see the notes after the results.", "values": {"mean_charges_e": {"Y": 1.42, "Fe": -1.17, "In": -1.0}, "charges_of_unlike_sites_e": {"Fe1": -1.43, "Fe2": -0.91}, "mean_basin_volumes_Å3": {"Y": 18.0, "Fe": 23.7, "In": 28.2}}, "structure": {"cell": {"a": 10.598, "b": 4.407, "c": 8.88, "beta": 109.99}, "sites": [["Y", "4i", 0.1068, 0, 0.3904], ["Y", "4i", 0.2405, 0, 0.8359], ["Fe", "4i", 0.402, 0, 0.3865], ["Fe", "4i", 0.4641, 0, 0.1604], ["In", "2a", 0, 0, 0]], "relaxed_in": "r²SCAN", "starting_structure": "a guess, made by putting other elements into a known structure and scaling its cell"}, "ground_state": {"method": "r²SCAN", "program": "our DFT code", "energy_above_hull_meV_per_atom": 205, "magnetic_order": "antiferromagnetic"}, "notes_on_the_results": {"notes": ["The remaining notes are on the crystal's structure and ground state.", "In its magnetic order, a distortion shifts atoms by up to 0.03 Å, which is averaged out in the structure that is given."]}, "run_times": {"this_property": ["Our DFT code, r²SCAN single point with Bader charges (18 atoms, 288 k-points, spin-polarised): 4.2 min on 16 vCPUs (AMD EPYC)."]}}